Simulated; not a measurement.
{"formula": "BiCrTeO6", "space_group": "P-31c", "property": "lattice thermal conductivity", "of": {"temperature_K": 300}, "method": {"name": "the phonons' Boltzmann equation with three-phonon, four-phonon and isotope scattering but none by spins, and wave-like tunnelling between branches, on forces from r²SCAN+U", "program": "The DFT code, phono3py 4.13 and FourPhonon 1.3, with our own scripts for the force constants", "known_error": "In our test of r²SCAN near 300 K on 44 crystals that are bonded in three dimensions, it lay typically 13% above single crystals' measured values and 50% above polycrystals', and one in ten was off by a factor of 2. None of those was a metal or a magnet, or held hydrogen."}, "notes": ["The crystal is taken as perfectly ordered, and any mixing of its elements on one kind of site, as in a solid solution, would usually lower the conductivity, and greatly if their masses differ widely.", "The conductivity is a mean over directions, for the perfect lattice as it is at 0 K, whether or not that survives to this temperature.", "The force constants were fitted to the forces in 40 randomly displaced supercells, with Born charges found by perturbation theory with PBEsol+U, on the crystal as relaxed in that, with a U of 2.8 eV on Cr.", "The strongest bonds set the cubic forces' share, which says little of a loosely held atom.", "The carriers' medians are weighted by the heat that each mode carries, and that of the free path needn't be the product of the other two. These medians follow whichever modes still carry the heat, so more scattering can raise them.", "Branches are counted from the lowest at each wavevector.", "The phonons' mesh has 405 wavevectors, and a listed mode's share of the heat is that of all its equivalent wavevectors together. The modes nearest Γ also stand for the longer waves that the mesh misses, so their shares, and those of the lowest frequencies, depend on the mesh.", "Tunnelling between branches is in the conductivity, and is left out of the shares of the heat and of the medians.", "The heat capacity and the diffusivity too are the vibrations' alone.", "Wavevectors q are in the reciprocal axes of the conventional cell.", "The vibrations are calculated without spin–orbit coupling, which can shift them with such heavy atoms.", "The remaining notes are on the crystal's structure and ground state.", "In our tests on oxides, the gap in r²SCAN with a U missed measured ones by 0.5 eV on average, and was about as often too wide as too narrow.", "With spin–orbit coupling a gap in r²SCAN+U is usually too narrow, so it needn't be nearer the real one than the gap without.", "r²SCAN+U can choose the wrong magnetic order, or give one to a crystal that really has none."], "caution": "The crystal's structure or ground state is in some doubt; see the notes after the results.", "structure": {"cell": {"a": 5.179, "c": 9.972}, "sites": [["Bi", "2b", 0, 0, 0], ["Cr", "2c", "1/3", "2/3", 0.25], ["Te", "2d", "2/3", "1/3", 0.25], ["O", "12i", 0.008, 0.3732, 0.6426]], "relaxed_in": "r²SCAN+U (U = 1 eV on Cr)", "starting_structure": "a calculated one from the Materials Project"}, "values": {"conductivity_W_per_m_K": 6.4, "conductivity_by_axis_W_per_m_K": {"a": 7.1, "b": 7.1, "c": 5.1}, "isotopically_pure_conductivity_W_per_m_K": 6.5, "conductivity_in_100_nm_grains_W_per_m_K": 4.7, "conductivity_by_axis_within_one_100_nm_grain_W_per_m_K": {"a": 5.3, "b": 5.3, "c": 3.6}, "frequency_below_which_heat_is_carried_in_100_nm_grains_cm-1": {"50%": 96, "90%": 332}, "percent_of_heat_by_the_lowest_three_branches_in_100_nm_grains": 39, "lattice_thermal_diffusivity_mm2_per_s": 2.7, "isochoric_heat_capacity_MJ_per_m3_K": 2.41, "heat_carriers": {"median_free_path_nm": 22, "median_speed_km_per_s": 2.4, "median_lifetime_ps": 11, "percent_of_heat_capacity_that_carries_half_the_heat": 2.0}, "frequency_below_which_heat_is_carried_cm-1": {"50%": 67, "90%": 318}, "percent_of_heat_by_frequency_cm-1": {"0 to 50": 26, "50 to 100": 37, "100 to 150": 11, "150 to 200": 7, "200 to 250": 4, "250 to 300": 3, "300 to 350": 6, "350 to 400": 1, "400 to 450": 0, "over 450": 5}, "percent_of_heat_by_branch": {"1": 19, "2": 16, "3": 16, "4": 2, "5": 7, "6": 2, "7 to 54": 37}, "modes_that_carry_the_most_heat": [{"branch": 3, "at": "q = (1/9, 0, 0)", "equivalent_wavevectors": 6, "frequency_cm-1": 51, "speed_km_per_s": 5.7, "lifetime_ps": 24, "percent_of_heat": 6.5}, {"branch": 1, "at": "q = (1/9, 0, 1/5)", "equivalent_wavevectors": 12, "frequency_cm-1": 31, "speed_km_per_s": 2.7, "lifetime_ps": 53, "percent_of_heat": 5.2}, {"branch": 3, "at": "q = (1/9, 0, 1/5)", "equivalent_wavevectors": 12, "frequency_cm-1": 60, "speed_km_per_s": 5.0, "lifetime_ps": 14, "percent_of_heat": 5.0}, {"branch": 2, "at": "q = (1/9, 0, 1/5)", "equivalent_wavevectors": 12, "frequency_cm-1": 33, "speed_km_per_s": 3.2, "lifetime_ps": 29, "percent_of_heat": 4.0}, {"branch": 1, "at": "q = (1/9, 0, 0)", "equivalent_wavevectors": 6, "frequency_cm-1": 22, "speed_km_per_s": 2.4, "lifetime_ps": 56, "percent_of_heat": 2.6}, {"branch": 2, "at": "q = (1/9, 0, 0)", "equivalent_wavevectors": 6, "frequency_cm-1": 29, "speed_km_per_s": 3.4, "lifetime_ps": 24, "percent_of_heat": 2.3}, {"branch": 3, "at": "q = (0, 0, 1/5)", "equivalent_wavevectors": 2, "frequency_cm-1": 34, "speed_km_per_s": 4.9, "lifetime_ps": 38, "percent_of_heat": 2.2}, {"branch": 1, "at": "q = (1/9, 0, 2/5)", "equivalent_wavevectors": 12, "frequency_cm-1": 43, "speed_km_per_s": 2.4, "lifetime_ps": 32, "percent_of_heat": 2.0}], "heat_capacity_weighted_anharmonic_linewidth_percent_of_frequency": 1.1, "cubic_forces_at_classical_thermal_displacements_percent_of_harmonic": 13, "four_phonon_percent_of_heat_carrying_phonons_scattering": 8, "tunnelling_percent_of_conductivity": 6}, "ground_state": {"method": "r²SCAN+U", "program": "dft", "energy_above_hull_meV_per_atom": 0, "magnetic_order": "antiferromagnetic"}, "notes_on_the_results": {"notes": ["The forces are those of the antiferromagnetic state that was calculated, at 0 K. Its spins then have less symmetry than the crystal, so the fit averages the force constants over their domains, and misses the harmonic forces by 1.4%. Heat that the spins carry is left out, and so is their scattering of phonons. That scattering would lower the lattice's part, above all where the spins are disordered. In our test at 300 K, MnF₂, MnO and MnTe, and NiO and Fe₂O₃ with a U, came out at 0.7 to 1.4 times their measured conductivities, but Cr₂O₃ at 3.4 times.", "The conductivity would be 8% higher without four-phonon scattering, and unchanged in the relaxation-time approximation.", "Our own correction for the longest sound waves, which phono3py's mesh samples poorly, gives 11% of the conductivity.", "The grains' walls are taken to scatter every phonon. The conductivity in grains includes 0.36 W/(m K) of tunnelling, which was calculated again with the walls' scattering added to the modes' widths. The values by axis within one grain include tunnelling.", "Tunnelling isn't calculated again for the mean values without four-phonon scattering and with one isotope of each element, but is held at 0.36 W/(m K).", "By the fitted force constants, the lowest optical mode at Γ is 77 cm⁻¹, moving the atoms mostly perpendicular to c, with 99% of its kinetic energy on Bi; and the lowest mode of the waves that double the cell, at M, is 48 cm⁻¹, moving the atoms mostly perpendicular to c, with 59% of its kinetic energy on Bi, 20% on Te and 14% on O. A mode can be low because its atoms are heavy, so these shares needn't show which atom is held most loosely.", "A separate calculation of its harmonic spectrum, by frozen waves, found no imaginary mode at its own wavevectors.", "The remaining notes are on the crystal's structure and ground state.", "The ground state's band edges weren't searched for again with spin–orbit coupling, so its gap with that may be too wide."]}, "run_times": {"this_property": ["Drawing of randomly displaced supercells: 3 s on 4 vCPUs (AMD EPYC).", "r²SCAN+U single point, 44 runs (spin-polarised): from 30 s (180 atoms, 1 k-point) to 98 s (144 atoms, 4 k-points) on 16 vCPUs (AMD EPYC), summing to 42 min.", "PBEsol+U single point (36 atoms, 24 k-points, spin-polarised): 26 s on 4 vCPUs (AMD EPYC).", "PBEsol+U single point (36 atoms, 90 k-points, spin-polarised): 28 s on 16 vCPUs (AMD EPYC).", "PBEsol+U relaxation (36 atoms, 24 k-points, spin-polarised, 6 steps): 21 s on 16 vCPUs (AMD EPYC).", "PBEsol+U single point with band energies, 3 runs (36 atoms, 90 k-points, spin-polarised): from 30 s (bands at 20 k-points) to 69 s (bands at 75 k-points) on 16 vCPUs (AMD EPYC), summing to 2.4 min.", "PBEsol+U DFPT permittivity and Born charges with their ground state (36 atoms, 45 k-points, further k-points of its own for the field's response, spin-polarised): 3.4 min on 16 vCPUs (AMD EPYC).", "phono3py and FourPhonon, phonon Boltzmann transport with three-phonon scattering and randomly sampled four-phonon processes, after a fit of force constants to given forces (18 atoms, 405 three-phonon q-points): 3.8 min on 16 vCPUs (AMD EPYC).", "Together these used 14 vCPU-hours."]}}